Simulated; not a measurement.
{"formula": "RbHg2InS4", "space_group": "I222", "property": "relaxed structure and formation energy", "method": {"name": "r²SCAN+rVV10", "program": "dft"}, "notes": ["A learned potential took the relaxation's first steps, and DFT finished it. No distortion of lower symmetry was looked for, except any that an order of spins or orbitals brings, so the crystal may be unstable against one.", "The values with spin–orbit coupling rest on a further run, with no atom moved. All the others leave it out.", "The hull is built from a list of measured and predicted phases of these elements, in the same method. Most of those were relaxed by a learned potential and then loosely by DFT, which in a few left the potential's cell as it was.", "Our list of phases has no other structure of this formula, so none was compared.", "The gap in r²SCAN+rVV10 is typically 20 to 30% too narrow, by our tests."], "values": {"formation_energy_eV_per_atom": -0.696, "energy_above_hull_meV_per_atom": 14, "cohesive_energy_eV_per_atom": 2.85, "band_gap_eV": 2.02, "gap_is_direct": false, "least_direct_gap_eV": 2.16, "density_g_per_cm3": 5.45, "volume_Å3_per_atom": 27.8, "magnetic_order": "none", "formation_energy_with_spin_orbit_eV_per_atom": -0.702, "band_gap_with_spin_orbit_eV": 1.99, "least_direct_gap_with_spin_orbit_eV": 2.17, "dimensions_of_bonding": 3, "is_polar": false, "nearest_neighbours_Å": {"Hg–S": 2.36, "In–S": 2.48, "Rb–S": 3.44}, "neighbours": {"Rb": "8 S (4 at 3.44 and 4 at 3.48 Å)", "Hg": "4 S (2 at 2.36 and 2 at 3.15 Å, the nearest two 174° apart) and 1 Hg at 3.14 Å [HgS₄, with angles of 85, 97, 133 and 174°]", "In": "4 S at 2.48 Å [InS₄ tetrahedron]", "S": "2 Hg at 2.36 and 3.15 Å, 1 In at 2.48 Å and 2 Rb at 3.44 and 3.48 Å"}, "shortest_distances_of_other_pairs_Å": {"Hg–In": 3.69}, "lowest_mixture_of_other_formulas": [{"formula": "HgS", "space_group": "P3_221", "share_of_atoms": 0.5, "formation_energy_eV_per_atom": -0.242, "structure_is_from": "the Materials Project"}, {"formula": "RbInS2", "space_group": "C2/c", "share_of_atoms": 0.5, "formation_energy_eV_per_atom": -1.177, "structure_is_from": "the Materials Project"}], "energy_above_that_mixture_meV_per_atom": 14}, "structure": {"cell": {"a": 6.673, "b": 7.804, "c": 8.542}, "sites": [["Rb", "2a", 0, 0, 0], ["Hg", "4j", 0, 0.5, 0.1835], ["In", "2c", 0, 0, 0.5], ["S", "8k", 0.2173, 0.181, 0.3316]], "relaxed_in": "r²SCAN+rVV10", "before_relaxation": {"source": "a calculated one from the Alexandria database", "space_group": "I222", "cell": {"a": 6.715, "b": 8.058, "c": 8.995}, "sites": [["Rb", "2a", 0, 0, 0], ["Hg", "4j", 0, 0.5, 0.1799], ["In", "2c", 0, 0, 0.5], ["S", "8k", 0.2156, 0.1755, 0.3349]]}}, "notes_on_the_results": {"notes": ["Through its 4 S, Hg shares corners with 4 Hg (Hg–S–Hg 145°) and 4 In. Through its 4 S, In shares corners with 8 Hg. That count leaves out Rb.", "The formation energy is relative to bcc Rb, solid Hg, fcc In and orthorhombic S₈.", "No moments survive from a start with parallel spins.", "The band gap is indirect, from a point near k = (0.5, 0, 0.01) to Γ. The least direct gap lies at Γ. Here k is in the reciprocal axes of the conventional cell."], "on_the_method": {"known_error": "On compounds with a large volume per atom in our tests, it missed measured formation enthalpies by 0.06 eV per atom and volumes by 1.7% on average. Its competing phases and elements may have used any of our builds. Put on one zero, their energies agreed within 0.13 meV per atom in nine of ten, but about one magnetic run in fifty ended in another state."}}, "run_times": {"relaxation_and_ground_state": ["The learned potential PET-MAD, first guess at the structure, which DFT may not use (8 atoms): 12 s on 4 vCPUs (Intel Xeon).", "r²SCAN+rVV10 single point, 3 runs (8 atoms): from 6 s (3×3×3 k-mesh) to 16 s (192 k-points) on 4 vCPUs, summing to 37 s.", "r²SCAN+rVV10 relaxation (8 atoms, 45 k-points, 6 steps): 30 s on 4 vCPUs (Intel Xeon).", "r²SCAN+rVV10 single point with band energies, 3 runs (8 atoms, 45 k-points): from 11 s (bands at 19 k-points) to 23 s (bands at 51 k-points) on 4 vCPUs, summing to 46 s.", "r²SCAN+rVV10+SOC single point with band energies (8 atoms, 3×3×3 k-mesh, bands at 10 k-points): 6 s on 16 vCPUs (AMD EPYC).", "Together these used 9.9 vCPU-minutes."]}}